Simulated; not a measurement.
{"formula": "BiCuHfS4", "space_group": "Imma", "property": "electric field gradients and quadrupole couplings", "method": {"name": "r²SCAN", "program": "dft", "known_error": "In our tests on 74 crystals, 83 quadrupole couplings of various elements lay typically 10% from the measured ones, and within 25% four times in five, though small ones can be far off."}, "notes": ["The gradients are for atoms at rest. Vzz is the tensor's principal value of largest size. A coupling is the size of eQVzz/h, for the isotope's tabulated quadrupole moment Q (Stone, IAEA, INDC(NDS)-0833, 2021, and for Bi arXiv:2503.19488). A site's number counts its element's sites in the structure's order. The gradients are calculated with harder PAW data than usual, which can change the gradients at elements other than Bi by about a tenth.", "Spin–orbit coupling is left out, which can move the gradients at and beside Bi and Hf. In our tests it moved some heavy elements' by next to nothing, and Bi's in Bi₂Se₃ by over half.", "The remaining notes are on the crystal's structure and ground state.", "r²SCAN puts Cu's and Ag's filled d levels too high, so such a compound's gap is typically 0.6 to 1.1 eV too narrow, and can close."], "caution": "Some of these results are doubtful; see the notes after them.", "values": {"sites": {"Bi": {"Vzz_1e21_V_per_m2": 9.35, "asymmetry": 0.85, "Vzz_axis": "towards a neighbouring S", "isotope": "209Bi", "quadrupole_coupling_size_MHz": 95.4, "highest_NQR_line_MHz": 14.9}, "Cu": {"Vzz_1e21_V_per_m2": 1.19, "asymmetry": 0.35, "isotope": "63Cu", "quadrupole_coupling_size_MHz": 6.31, "highest_NQR_line_MHz": 3.22}, "Hf": {"Vzz_1e21_V_per_m2": -9.51, "asymmetry": 0.26, "isotope": "177Hf", "quadrupole_coupling_size_MHz": 775, "highest_NQR_line_MHz": 165}, "S1": {"Vzz_1e21_V_per_m2": 3.77, "asymmetry": 0.58, "isotope": "33S", "quadrupole_coupling_size_MHz": 6.33, "highest_NQR_line_MHz": 3.34}, "S2": {"Vzz_1e21_V_per_m2": 4.03, "asymmetry": 0.81, "isotope": "33S", "quadrupole_coupling_size_MHz": 6.76, "highest_NQR_line_MHz": 3.73}}}, "structure": {"cell": {"a": 7.492, "b": 7.591, "c": 10.902}, "sites": [["Bi", "4a", 0, 0, 0], ["Cu", "4e", 0, 0.25, 0.6212], ["Hf", "4c", 0.25, 0.25, 0.25], ["S", "8h", 0, 0.0139, 0.2553], ["S", "8i", 0.2324, 0.25, 0.4825]], "relaxed_in": "r²SCAN", "starting_structure": "a calculated one from the Alexandria database"}, "ground_state": {"method": "r²SCAN", "program": "dft", "energy_above_hull_meV_per_atom": 23, "magnetic_order": "none"}, "notes_on_the_results": {"notes": ["By Löwdin's projections, Bi's p orbital along the axis of Vzz holds 0.70 electrons, and the two across it 0.72 each on average. These counts move charge from anions to cations, so they compare only between sites with like neighbours, and to about 0.03 electron. In our tests an imbalance of under 0.2 electron followed the gradient poorly.", "Where the asymmetry is near 1, Vzz's sign and axis say little."]}, "run_times": {"this_property": ["r²SCAN single point with electric field gradients (14 atoms, 5×5×5 k-mesh, 800 eV cutoff): 48 s on 4 vCPUs (AMD EPYC).", "r²SCAN single point (14 atoms, 5×5×5 k-mesh): 29 s on 4 vCPUs (AMD EPYC).", "Together these used 5.1 vCPU-minutes."]}}